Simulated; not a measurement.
{"formula": "Zr3Mn2Al6", "space_group": "Pmmn", "property": "relaxed structure and formation energy", "method": {"name": "r²SCAN", "program": "dft", "known_error": "On magnetic metals in our tests, it missed measured formation enthalpies by 0.08 eV per atom and volumes by 2% on average. Its competing phases and elements may have used any of our builds. Put on one zero, their energies agreed within 0.13 meV per atom in nine of ten, but about one magnetic run in fifty ended in another state."}, "notes": ["A learned potential took the relaxation's first steps, and DFT finished it. No distortion of lower symmetry was looked for, except any that an order of spins or orbitals brings, so the crystal may be unstable against one.", "The hull is built from a list of measured and predicted phases of these elements, in the same method. Most of those were relaxed by a learned potential and then loosely by DFT, which in a few left the potential's cell as it was.", "In our tests the cohesive energies of 22 transition metals missed by 0.4 eV per atom on average, and a compound carries its elements' errors in proportion.", "The states at the Fermi level are averaged over about 0.1 eV.", "A label such as Zr1 counts that element's sites, in the structure's order.", "The formation energy is relative to ω-Zr (lower in r²SCAN than its usual form), antiferromagnetic δ-Mn (lower in r²SCAN than its usual form) and fcc Al.", "Our list of phases has no other structure of this formula, so none was compared.", "r²SCAN can give a metal moments that are too large, or that the real one lacks, and can choose the wrong order."], "caution": "Some of these results are doubtful; see the notes after them.", "values": {"formation_energy_eV_per_atom": -0.463, "energy_above_hull_meV_per_atom": 58, "cohesive_energy_eV_per_atom": 4.56, "band_gap_eV": 0.0, "states_at_fermi_level_per_eV_per_atom": 0.58, "unenhanced_sommerfeld_coefficient_mJ_per_K2_per_mol_of_atoms": 1.37, "density_g_per_cm3": 4.75, "volume_Å3_per_atom": 17.33, "magnetic_order": "antiferromagnetic", "kind_of_order_is_decided_in_this_method": true, "net_moment_μB_per_formula_unit": 0.0, "dimensions_of_bonding": 3, "is_polar": false, "nearest_neighbours_Å": {"Mn–Al": 2.56, "Al–Al": 2.62, "Zr–Al": 2.84}, "neighbours": {"Zr1": "7 Al (2 at 2.84, 3 at 2.85 and 2 at 3.02 Å), 4 Mn at 3.15 Å and 4 Zr at 3.50 Å", "Zr2": "9 Al at 2.84 to 3.03 Å, 2 Mn at 3.11 Å and 4 Zr (2 at 3.50 and 2 at 3.61 Å)", "Mn": "6 Al (2 at 2.56, 2 at 2.65 and 2 at 2.82 Å), 2 Mn at 2.73 Å and 4 Zr (2 at 3.11 and 2 at 3.15 Å) [icosahedron]", "Al1": "4 Al (2 at 2.82 and 2 at 3.14 Å), 4 Mn at 2.82 Å and 3 Zr (1 at 2.85 and 2 at 3.03 Å)", "Al2": "4 Mn at 2.65 Å, 4 Zr (2 at 3.01 and 2 at 3.02 Å) and 4 Al (2 at 3.01 and 2 at 3.14 Å) [distorted icosahedron]", "Al3": "2 Mn at 2.56 Å, 4 Al (2 at 2.62, 1 at 3.01 and 1 at 3.21 Å) and 4 Zr (1 at 2.85, 2 at 2.96 and 1 at 3.03 Å)", "Al4": "5 Al (3 at 2.62, 1 at 2.82 and 1 at 2.85 Å) and 5 Zr (3 at 2.84 and 2 at 2.93 Å)"}, "lowest_mixture_of_other_formulas": [{"formula": "Zr2MnAl3", "space_group": "P6_3/mmc", "share_of_atoms": 0.545, "formation_energy_eV_per_atom": -0.544, "structure_is_from": "OQMD"}, {"formula": "ZrAl2", "space_group": "P6_3/mmc", "share_of_atoms": 0.273, "formation_energy_eV_per_atom": -0.607, "structure_is_from": "the Materials Project"}, {"formula": "MnAl", "space_group": "P4/mmm", "share_of_atoms": 0.182, "formation_energy_eV_per_atom": -0.324, "structure_is_from": "the Materials Project"}], "energy_above_that_mixture_meV_per_atom": 58}, "structure": {"origin_choice": 2, "cell": {"a": 5.464, "b": 8.877, "c": 7.862}, "sites": [["Zr", "2a", 0.25, 0.25, 0.2254], ["Zr", "4e", 0.25, 0.5322, 0.646], ["Mn", "4c", 0, 0, 0], ["Al", "2a", 0.25, 0.25, 0.8633], ["Al", "2b", 0.25, 0.75, 0.9392], ["Al", "4e", 0.25, 0.569, 0.2634], ["Al", "4f", 0.0104, 0.25, 0.546]], "relaxed_in": "r²SCAN", "before_relaxation": {"source": "a guess, made by putting other elements into another crystal's structure, and relaxing or resizing it with learned potentials", "space_group": "Pmmn", "origin_choice": 2, "cell": {"a": 5.457, "b": 8.874, "c": 7.851}, "sites": [["Zr", "2a", 0.25, 0.25, 0.2257], ["Zr", "4e", 0.25, 0.5339, 0.6481], ["Mn", "4c", 0, 0, 0], ["Al", "2a", 0.25, 0.25, 0.8651], ["Al", "2b", 0.25, 0.75, 0.9412], ["Al", "4e", 0.25, 0.5693, 0.2622], ["Al", "4f", 0.0115, 0.25, 0.5485]]}}, "notes_on_the_results": {"notes": ["The relaxed crystal is itself among the listed phases, one built by analogy with a form of Zr₃Mn₂Ga₆.", "A non-collinear magnetic order, of which none was calculated, is likely to be lower.", "In its magnetic order, a distortion shifts atoms by up to 0.04 Å, which is averaged out in the structure that is given."]}, "run_times": {"relaxation_and_ground_state": ["The learned potential PET-OMat, first guess at the structure, which DFT may not use (22 atoms): 10 s on 4 vCPUs (AMD EPYC).", "r²SCAN single point (22 atoms, 24 k-points, spin-polarised): 38 s on 4 vCPUs (Intel Xeon).", "r²SCAN single point, 30 runs (spin-polarised): from 7 s (22 atoms, 90 k-points, light settings) to 2.4 min (44 atoms, 144 k-points) on 16 vCPUs, summing to 16 min.", "r²SCAN relaxation, 6 runs (spin-polarised): from 26 s (22 atoms, 120 k-points, 5 steps) to 2.0 min (44 atoms, 72 k-points, 5 steps) on 16 vCPUs, summing to 7.3 min.", "r²SCAN single point with band energies (44 atoms, 144 k-points, bands at 90 k-points, spin-polarised): 3.2 min on 16 vCPUs (AMD EPYC).", "Together these used 7.2 vCPU-hours."]}}